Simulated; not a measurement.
{"formula": "Rb2NaPuBr6", "space_group": "P2_1/c", "property": "magnetic ground state among collinear orders", "method": {"name": "r²SCAN+rVV10", "program": "dft", "known_error": "On compounds of Ce, Yb and the actinides in our tests, it told rightly whether a magnet has a net moment or is an antiferromagnet in 29 of 41, and gave moments to 30 of 43 that have no magnetic order."}, "notes": ["The moments are spins alone, and a site's is that within a sphere whose radius is about 0.4 of its atom's shortest bond.", "The values with spin–orbit coupling rest on a further run, with no atom moved and the spins started along c. All the others leave it out. A small change in an actinide's spin doesn't show that the coupling matters little.", "A partly filled 5f shell has several states in r²SCAN, and a calculation can end in one that is up to 0.1 eV per atom above the lowest, with another gap and another ranking of the magnetic orders.", "The moments on plutonium are the spins alone, without the orbital moment, which opposes the spin and is usually as large or larger. The real moments on plutonium, and their order, may be quite different, or they may vanish. With five 5f electrons plutonium's real moment is about 1 μB at most, and with six it is zero, so a larger spin here doesn't mean a larger real moment.", "r²SCAN puts the filled 5f levels of plutonium too high and the empty ones too low, so the real gap may be much wider than r²SCAN's, as it was by 1.5 to 2 eV in our tests of three dioxides.", "With spin–orbit coupling a gap in r²SCAN+rVV10 is usually too narrow, so it needn't be nearer the real one than the gap without."], "caution": "Some of these results are doubtful; see the notes after them.", "values": {"magnetic_order": "ferromagnetic", "kind_of_order_is_decided_in_this_method": false, "net_moment_μB_per_formula_unit": 5.0, "magnetisation_T": 0.17, "site_moments_μB": {"Pu": 4.8}, "with_spin_orbit": {"sizes_of_spin_moments_μB": {"Pu": 4.64}, "net_spin_moment_μB_per_formula_unit": 4.86}, "without_it_on_the_same_k_points": {"sizes_of_spin_moments_μB": {"Pu": 4.8}, "net_spin_moment_μB_per_formula_unit": 5.0}}, "structure": {"cell": {"a": 7.62, "b": 8.119, "c": 13.451, "beta": 123.83}, "sites": [["Rb", "4e", 0.223, 0.0761, 0.7495], ["Na", "2a", 0, 0, 0], ["Pu", "2d", 0.5, 0, 0.5], ["Br", "4e", 0.1483, 0.1925, 0.4553], ["Br", "4e", 0.2696, 0.7007, 0.4569], ["Br", "4e", 0.3367, 0.0148, 0.2497]], "relaxed_in": "r²SCAN+rVV10", "starting_structure": "a calculated one from the Alexandria database"}, "ground_state": {"method": "r²SCAN+rVV10", "program": "dft", "energy_above_hull_meV_per_atom": 22}, "notes_on_the_results": {"notes": ["By their coarse meshes of k-points, the list's energies can be several meV off.", "The magnetic order is undecided, since the lowest states are too close to rank with confidence. One of them has opposed spins and no net moment, and the values are for another.", "This is the lowest state found from six collinear starts. The list's distances and energies, per Pu, are from rougher runs with fewer k-points, on the structure relaxed from parallel spins. With the two compared states relaxed and with the full k-points, the best other state lies 0.2 meV per Pu higher. The list leaves out further states, from +0.1 up."]}}